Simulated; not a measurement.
{"formula": "Ba6RhPd2Pt", "space_group": "R3", "property": "orbital make-up of the electronic states", "method": {"name": "r²SCAN, with Löwdin's projections of the states", "program": "our DFT code", "known_error": "In our tests on 61 crystals, our DFT code and VASP agreed within 0.05 eV on a centre and 1 point on a share nine times in ten, but another choice of orbitals often changes a share by 10 to 60% of itself, and typically moves a centre by 0.1 eV, or by 0.3 for an early metal's d and 0.7 for a metal's p."}, "notes": ["Our DFT code projects the states on free atoms' orbitals, made orthogonal by Löwdin's method, and our own script averages over energy, so counts and shares are approximate.", "A shell's centre is the mean energy of the middle 80% of its filled states, over all its element's atoms, and its marks are the means around their 10% and 90% points. Its count includes its share of the bonds, so a formally empty shell has one too.", "Energies are from the Fermi level, and states are counted down to −12 eV, or −17 for Ba 5p. A shell may have gaps between its marks, so its centre is a mean and needn't be a level. Weight in a distant band can pull a mark far out, and the centre too.", "Densities of states are of both spins, and are converged to about 5%, except beside narrow peaks and in dips. Those at the Fermi level are averaged over about 0.1 eV, so beside a steep edge they take in its tail.", "The rest of the states lies in shells that aren't named, such as most elements' outer s, or in no orbital, as between the atoms. Most metals' empty p shells aren't projected on, so their neighbours' counts and shares take in part of that weight.", "The empty d shell of Ba is projected on for the shares, and not for the counts.", "The d shell of Ba is wide enough to take in part of the neighbours' states, so its weight at the Fermi level can be too high.", "These states are calculated without spin–orbit coupling, which would split Ba 5p and Pt 5d."], "values": {"filled_shells": {"Ba 5p": {"electrons_per_atom": 6.0, "centre_eV": -13.91, "lower_mark_eV": -14.1, "upper_mark_eV": -13.7}, "Rh 4d": {"electrons_per_atom": 9.1, "centre_eV": -1.52, "lower_mark_eV": -1.8, "upper_mark_eV": -1.3}, "Pd 4d": {"electrons_per_atom": 9.7, "centre_eV": -2.66, "lower_mark_eV": -2.9, "upper_mark_eV": -2.5}, "Pt 5d": {"electrons_per_atom": 9.5, "centre_eV": -2.74, "lower_mark_eV": -3.0, "upper_mark_eV": -2.5}}, "states_at_the_fermi_level_per_eV_per_atom": 0.61, "mean_states_per_eV_per_atom_in_ranges_from_the_fermi_level": {"−1.5 to 0 eV": 0.66, "−0.3 to 0 eV": 0.55, "0 to 0.3 eV": 0.62, "0 to 1.5 eV": 0.85}, "shares_at_the_fermi_level_percent": {"Ba 5d": 61, "Rh 4d": 3, "Pd 4d": 2, "Pt 5d": 1, "the rest": 33}, "states_at_the_fermi_level_per_eV_per_atom_of_its_element": {"Ba 5d": 0.62, "Rh 4d": 0.17, "Pd 4d": 0.059, "Pt 5d": 0.073}}, "structure": {"cell": {"a": 7.848, "c": 21.818}, "sites": [["Ba", "9b", 0.008, 0.3573, 0], ["Ba", "9b", 0.0095, 0.694, 0.8316], ["Rh", "3a", 0, 0, 0.7418], ["Pd", "3a", 0, 0, 0.4261], ["Pd", "3a", 0, 0, 0.9269], ["Pt", "3a", 0, 0, 0.2423]], "relaxed_in": "r²SCAN", "starting_structure": "a calculated one from the Alexandria database"}, "ground_state": {"method": "r²SCAN", "program": "our DFT code", "energy_above_hull_meV_per_atom": 63, "magnetic_order": "none"}, "notes_on_the_results": {"notes": ["Within 1.5 eV of the Fermi level the density of states, per eV and atom and averaged over about 0.1 eV, is highest (2.21) at the lower end of that range. Within 1.5 eV of the Fermi level it is lowest (0.021) at −0.70 eV."]}, "run_times": {"this_property": ["Our DFT code, r²SCAN single point with density of states, 2 runs (10 atoms, 6×6×6 k-mesh, 10×10×10 k-mesh for the density of states): 82 to 91 s each on 16 vCPUs (AMD EPYC).", "Of these, the runs added for the analysis of the shells (methods run: r²SCAN) used 22 vCPU-minutes.", "Of these, the runs added for the analysis of the Fermi level (methods run: r²SCAN) used 24 vCPU-minutes.", "A calculation may also rest on runs that weren't added for it."]}}